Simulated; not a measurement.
{"formula": "Au6Ga2Sn", "space_group": "C2/m", "property": "electric field gradients and quadrupole couplings", "method": {"name": "r²SCAN", "program": "dft", "known_error": "These runs use's own PAW data, which differ from the ground state's."}, "notes": ["The gradients are for atoms at rest. Vzz is the tensor's principal value of largest size. A coupling is the size of eQVzz/h, for the isotope's tabulated quadrupole moment Q (Stone, IAEA, INDC(NDS)-0833, 2021). A site's number counts its element's sites in the structure's order.", "Spin–orbit coupling is left out, which can move the gradients at and beside Au and Sn. In our tests it moved some heavy elements' by next to nothing, and Bi's in Bi₂Se₃ by over half."], "caution": "Some of these results are doubtful; see the notes after them.", "values": {"sites": {"Au1": {"Vzz_1e21_V_per_m2": 15.5, "asymmetry": 0.15, "Vzz_axis": "at 75° to its shortest bond (to Ga)", "isotope": "197Au", "quadrupole_coupling_size_MHz": 205, "highest_NQR_line_MHz": 103}, "Au2": {"Vzz_1e21_V_per_m2": -2.58, "asymmetry": 0.49, "Vzz_axis": "along b", "isotope": "197Au", "quadrupole_coupling_size_MHz": 34.2, "highest_NQR_line_MHz": 17.8}, "Au3": {"Vzz_1e21_V_per_m2": 11.5, "asymmetry": 0.07, "Vzz_axis": "at 16° to its shortest bond (to Ga)", "isotope": "197Au", "quadrupole_coupling_size_MHz": 152, "highest_NQR_line_MHz": 76.1}, "Ga": {"Vzz_1e21_V_per_m2": 4.61, "asymmetry": 0.31, "isotope": "69Ga", "quadrupole_coupling_size_MHz": 19.1, "highest_NQR_line_MHz": 9.69}, "Sn": {"Vzz_1e21_V_per_m2": 19.1, "asymmetry": 0.21}}}, "structure": {"cell": {"a": 8.173, "b": 4.613, "c": 9.316, "beta": 100.02}, "sites": [["Au", "4i", 0.098, 0, 0.7138], ["Au", "4i", 0.3511, 0, 0.0883], ["Au", "4i", 0.4079, 0, 0.6217], ["Ga", "4i", 0.2428, 0, 0.3518], ["Sn", "2a", 0, 0, 0]], "relaxed_in": "r²SCAN", "starting_structure": "a calculated one from the Alexandria database"}, "ground_state": {"method": "r²SCAN", "program": "dft", "energy_above_hull_meV_per_atom": 56, "magnetic_order": "none"}, "notes_on_the_results": {"notes": ["By Löwdin's projections in the DFT code, Au1's d orbitals hold 9.69 electrons, and dxy + dx²−y² − (dxz + dyz)/2 − dz² is −0.05, with z along the axis of Vzz; Au2's d orbitals hold 9.69 electrons, and dxy + dx²−y² − (dxz + dyz)/2 − dz² is +0.02, with z along the axis of Vzz; Au3's d orbitals hold 9.65 electrons, and dxy + dx²−y² − (dxz + dyz)/2 − dz² is −0.02, with z along the axis of Vzz. These counts move charge from anions to cations, so they compare only between sites with like neighbours, and to about 0.03 electron. A positive imbalance makes Vzz more positive, but uneven p orbitals, which aren't counted, often outweigh it.", "The gradient at Au1, Au2 and Au3 is less sure than the known error says. Those of linear gold(I) were 11 to 38% too small, and those of square-planar gold(III) up to 1.9 mm/s off, most of all where the measured one is near zero.", "At Ga and Sn, a coarser mesh of k-points may change the gradient by up to a quarter, or by 0.04 × 10²¹ V/m² where it is small."]}, "run_times": {"this_property": ["r²SCAN single point with electric field gradients (9 atoms, 2,400 k-points): 82 s on 16 vCPUs (Intel Xeon).", "r²SCAN single point with electric field gradients on a coarser k-mesh as a check (9 atoms, 1,080 k-points): 81 s on 4 vCPUs (Intel Xeon).", "r²SCAN single point (9 atoms, 540 k-points): 16 s on 16 vCPUs (AMD EPYC).", "Together these used 32 vCPU-minutes."]}}